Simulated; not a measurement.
{"material": "amorphous Hf₂Nd₂O₇ on Si", "family": "amorphous insulators on silicon, germanium and other cubic channels", "design": {"channel": "Si", "host": "Hf", "guest": "Nd", "share": 0.5, "nitrogen": 0}, "what": "one periodic stack of amorphous Hf₂Nd₂O₇ and Si(001), with two interfaces", "formula": "Hf20Nd20O86Si88", "method": "A stack is periodic, with two abrupt interfaces on Si(001), and has no native oxide, interlayer, hydrogen or fixed charge. The insulator has just enough extra anions to take the electrons of the faces' cut bonds. The insulator was melted and quenched between the faces by the learned potential PET-MAD, with every mass set to 25 u, under restraints that keep the channel whole, its back bonds free of anions, the anions apart and the film unpolarised. Then r²SCAN relaxed it for up to about eight steps at one k-point, with the channel's inner planes held, and lined up the two sides by the potentials at their atoms. The insulator's edges are medians over 6 cells of the glass alone, which PET-MAD quenched and r²SCAN relaxed. They are from PBE0 with 1/ε∞ of exact exchange, in one snapshot of PET-MAD's zero-point and 300 K vibrations. The channel's edges are HSE06's at r²SCAN's lattice, with the valence edge raised as spin–orbit coupling raises r²SCAN's. The code is our DFT code, but for the channel's lattice and spin–orbit shift and the glass's ε∞, which are VASP's.", "check_against_measurements": {"summary": "This method failed its check, against internal photoemission from one group on 12 channels and photoemission from seven groups on silicon. Between channels, a change in the insulator's conduction edge over the channel's valence edge was 0.68 eV off (root mean square), where 0.5 was allowed and predicting no change gives 0.70. A change of insulator was 0.69 eV off for electrons, against 0.64, and 0.87 for holes, against 0.92. Without silica, both were about twice as far off as predicting no change. Against internal photoemission, the conduction edges of insulators other than silica lay 0.5 eV too low on silicon, on average, and 0.5 eV too high on germanium. Barriers for holes were 0.7 eV too high on average, and Al₂O₃'s and HfO₂'s on silicon 0.9 to 2.3 eV too high. Nine of the alloy channels weren't compared, SiGe among them. The channel's gap, which the barrier for electrons subtracts, is unchecked, as are the density, the permittivity and the bonds.", "properties": {}}, "known_limit": "Where our DFT code holds a lanthanide's 4f shell in the core, it uses pslibrary's PAW files with an added f projector. That projector was set by agreement with VASP, so a repeat in VASP isn't wholly independent.", "caveats": ["The potential feels no long-range field, and it sets where the ions near the interface end up, and so the interface's dipole. Melting eight pairs again in r²SCAN moved their mean barriers by up to 0.7 eV, and the standard errors leave that out.", "A stack has a gap if r²SCAN gives it over 0.3 eV at its one k-point. The others are averaged in, and the mean is unsound if they are the majority.", "The learned potential treated Nd as La. DFT has Nd with its 4f shell in the core, so the edges leave out any 4f levels.", "By our own rule, a cell is partly crystallised if its cations' strongest Bragg peak is over half a perfect crystal's. Glassy ones have 0.15 to 0.4 of it, and some lie between.", "The hybrid's gaps of these glasses can miss those of real films by about 2 eV either way. Silica's is 9.9 eV against a measured 8.9 (Afanas'ev and Stesmans, 2000)."], "against_photoemission": "This very pair wasn't compared. In the check's Al₂Hf₂O₇ on Si, the insulator's conduction edge over the channel's valence edge is 0.76 eV below one group's measured value, and the barrier for holes is 1.77 eV above one group's measured value. In the check's HfO₂ on Si, the insulator's conduction edge over the channel's valence edge is 0.65 eV below the median of 3 series of measurements (whose values span 0.1 eV), and the barrier for holes is 1.12 eV above the median of 6 series of measurements (whose values span 0.6 eV). In the check's Hf₀.₇Si₀.₃O₂ on Si, the insulator's conduction edge over the channel's valence edge is 0.37 eV below the median of 2 series of measurements (whose values span 0.5 eV), and the barrier for holes is 1.20 eV above the median of 2 series of measurements (whose values span 0.6 eV). In the check's Hf₀.₉Si₀.₁O₂ on Si, the insulator's conduction edge over the channel's valence edge is 0.25 eV below one group's measured value, and the barrier for holes is 0.63 eV above one group's measured value. This design may miss by another amount.", "this_stack": {"electron_barrier_ev": 1.382, "hole_barrier_ev": 3.149, "r2scan_gap_at_one_k_point_ev": 0.889}, "mean_of_all_stacks": {"electron_barrier_ev": 1.567, "hole_barrier_ev": 2.965, "percent_with_a_gap": 100.0}, "partly_crystallised": false, "strongest_bragg_peak_of_the_cations": 0.198, "mean_atom_of_the_channel_faces": {"bonds_to_insulator_anions": 2.125, "bonds_to_insulator_cations": 0.0, "bonds_along_the_face": 0.0, "share_with_under_four_bonds": 0.0}, "largest_force_left_ev_angstrom": 0.113, "quench_ps": 13.8, "structure_from_learned_potential": {"lattice_angstrom": [[10.88, 0.0, 0.0], [0.0, 10.88, 0.0], [0.0, 0.0, 31.766]], "sites_fractional": [["Si", 0.0015, 0.082, 0.4478], ["Si", 0.2349, 0.2169, 0.4249], ["Si", 0.9995, 0.4775, 0.431], ["Si", 0.2519, 0.7852, 0.4199], ["Si", 0.4631, 0.982, 0.4212], ["Si", 0.7751, 0.2904, 0.428], ["Si", 0.5, 0.5511, 0.4304], ["Si", 0.7268, 0.7365, 0.4325], ["Si", 0.1284, 0.3686, 0.3853], ["Si", 0.3728, 0.1268, 0.3786], ["Si", 0.1037, 0.8936, 0.3838], ["Si", 0.3696, 0.6415, 0.3814], ["Si", 0.6177, 0.392, 0.3894], ["Si", 0.8768, 0.1346, 0.3888], ["Si", 0.6232, 0.8747, 0.3867], ["Si", 0.8818, 0.6303, 0.3918], ["Si", 0.0008, 0.2493, 0.3422], ["Si", 0.2433, 0.9961, 0.3404], ["Si", 0.9994, 0.7502, 0.3435], ["Si", 0.2509, 0.4998, 0.343], ["Si", 0.5058, 0.258, 0.3429], ["Si", 0.7522, 0.0025, 0.3454], ["Si", 0.5043, 0.7544, 0.3405], ["Si", 0.7532, 0.507, 0.3453], ["Si", 0.125, 0.125, 0.2997], ["Si", 0.375, 0.375, 0.2997], ["Si", 0.125, 0.625, 0.2997], ["Si", 0.375, 0.875, 0.2997], ["Si", 0.625, 0.125, 0.2997], ["Si", 0.875, 0.375, 0.2997], ["Si", 0.625, 0.625, 0.2997], ["Si", 0.875, 0.875, 0.2997], ["Si", 0.0, 0.0, 0.2569], ["Si", 0.25, 0.25, 0.2569], ["Si", 0.0, 0.5, 0.2569], ["Si", 0.25, 0.75, 0.2569], ["Si", 0.5, 0.0, 0.2569], ["Si", 0.75, 0.25, 0.2569], ["Si", 0.5, 0.5, 0.2569], ["Si", 0.75, 0.75, 0.2569], ["Si", 0.125, 0.375, 0.2141], ["Si", 0.375, 0.125, 0.2141], ["Si", 0.125, 0.875, 0.2141], ["Si", 0.375, 0.625, 0.2141], ["Si", 0.625, 0.375, 0.2141], ["Si", 0.875, 0.125, 0.2141], ["Si", 0.625, 0.875, 0.2141], ["Si", 0.875, 0.625, 0.2141], ["Si", 0.0, 0.25, 0.1712], ["Si", 0.25, 0.0, 0.1712], ["Si", 0.0, 0.75, 0.1712], ["Si", 0.25, 0.5, 0.1712], ["Si", 0.5, 0.25, 0.1712], ["Si", 0.75, 0.0, 0.1712], ["Si", 0.5, 0.75, 0.1712], ["Si", 0.75, 0.5, 0.1712], ["Si", 0.125, 0.125, 0.1284], ["Si", 0.375, 0.375, 0.1284], ["Si", 0.125, 0.625, 0.1284], ["Si", 0.375, 0.875, 0.1284], ["Si", 0.625, 0.125, 0.1284], ["Si", 0.875, 0.375, 0.1284], ["Si", 0.625, 0.625, 0.1284], ["Si", 0.875, 0.875, 0.1284], ["Si", 0.0015, 0.0013, 0.0822], ["Si", 0.2458, 0.2511, 0.0854], ["Si", 0.011, 0.4909, 0.0864], ["Si", 0.2486, 0.7476, 0.0832], ["Si", 0.4962, 0.0048, 0.0869], ["Si", 0.7501, 0.2487, 0.0837], ["Si", 0.4991, 0.5036, 0.0843], ["Si", 0.7512, 0.7459, 0.0876], ["Si", 0.1139, 0.3564, 0.0399], ["Si", 0.3714, 0.1266, 0.0429], ["Si", 0.1301, 0.8757, 0.0377], ["Si", 0.3695, 0.6195, 0.0385], ["Si", 0.6231, 0.3763, 0.0416], ["Si", 0.8754, 0.1278, 0.0372], ["Si", 0.6187, 0.8717, 0.0485], ["Si", 0.882, 0.6172, 0.0476], ["Si", 0.9539, 0.2481, 0.9794], ["Si", 0.2788, 0.9834, 0.9963], ["Si", 0.9765, 0.7607, 0.0023], ["Si", 0.2568, 0.4673, 0.9982], ["Si", 0.4776, 0.2688, 0.0006], ["Si", 0.753, 0.9756, 0.0037], ["Si", 0.4819, 0.7727, 0.0021], ["Si", 0.7764, 0.4798, 0.003], ["Nd", 0.6529, 0.2654, 0.5906], ["O", 0.0858, 0.4803, 0.4764], ["O", 0.0735, 0.2628, 0.9472], ["O", 0.2331, 0.6803, 0.5487], ["Nd", 0.2097, 0.0069, 0.5133], ["O", 0.6648, 0.1014, 0.6371], ["O", 0.1063, 0.3956, 0.7793], ["O", 0.7969, 0.1576, 0.7572], ["O", 0.1982, 0.1553, 0.864], ["O", 0.185, 0.8505, 0.8337], ["O", 0.306, 0.006, 0.652], ["Hf", 0.3248, 0.3075, 0.5833], ["O", 0.1121, 0.9791, 0.7472], ["O", 0.3034, 0.8067, 0.9028], ["Nd", 0.9862, 0.5012, 0.9195], ["O", 0.0387, 0.9909, 0.8921], ["Hf", 0.7686, 0.1343, 0.6951], ["O", 0.2807, 0.2571, 0.4719], ["Hf", 0.0905, 0.3174, 0.5189], ["O", 0.5612, 0.7369, 0.9596], ["O", 0.9383, 0.6814, 0.5462], ["O", 0.5782, 0.0757, 0.7149], ["O", 0.7467, 0.7496, 0.895], ["Hf", 0.2269, 0.9725, 0.8908], ["O", 0.09, 0.6374, 0.8745], ["Hf", 0.9972, 0.1759, 0.8898], ["O", 0.0163, 0.5729, 0.6174], ["O", 0.4736, 0.4161, 0.5712], ["O", 0.7918, 0.9442, 0.6959], ["O", 0.0674, 0.8877, 0.5541], ["Nd", 0.8911, 0.4476, 0.8122], ["O", 0.3555, 0.8857, 0.44], ["Hf", 0.4144, 0.1489, 0.8315], ["O", 0.8164, 0.4116, 0.6264], ["Nd", 0.1352, 0.1676, 0.784], ["Nd", 0.0076, 0.3433, 0.6452], ["O", 0.7836, 0.9249, 0.5567], ["O", 0.5795, 0.1572, 0.5364], ["O", 0.1467, 0.2208, 0.7088], ["Hf", 0.5772, 0.8875, 0.7249], ["O", 0.7703, 0.8027, 0.4765], ["O", 0.9049, 0.6077, 0.7036], ["O", 0.9714, 0.3761, 0.5606], ["Hf", 0.0617, 0.6582, 0.6775], ["O", 0.4483, 0.1927, 0.6075], ["O", 0.6978, 0.3152, 0.6951], ["Nd", 0.753, 0.8656, 0.6315], ["O", 0.3332, 0.2833, 0.7927], ["O", 0.3723, 0.4628, 0.737], ["O", 0.3687, 0.3663, 0.9824], ["Hf", 0.2402, 0.8639, 0.7725], ["O", 0.2928, 0.4855, 0.8542], ["Hf", 0.265, 0.6797, 0.8581], ["O", 0.5774, 0.1456, 0.8059], ["O", 0.9011, 0.9341, 0.807], ["Nd", 0.9484, 0.8021, 0.8622], ["O", 0.4211, 0.2461, 0.6919], ["Nd", 0.529, 0.8435, 0.8898], ["Nd", 0.5815, 0.9476, 0.5219], ["Hf", 0.8596, 0.5274, 0.5775], ["O", 0.1931, 0.1946, 0.5541], ["O", 0.6152, 0.639, 0.4456], ["O", 0.5386, 0.2073, 0.9602], ["O", 0.7372, 0.6426, 0.6124], ["Nd", 0.1037, 0.9975, 0.6763], ["O", 0.6746, 0.9903, 0.8643], ["Nd", 0.2746, 0.3297, 0.907], ["O", 0.505, 0.055, 0.4636], ["O", 0.931, 0.1526, 0.6626], ["O", 0.896, 0.6595, 0.8061], ["O", 0.8571, 0.8601, 0.9979], ["Hf", 0.2645, 0.464, 0.7923], ["O", 0.9543, 0.7106, 0.9534], ["Hf", 0.9038, 0.8501, 0.5198], ["O", 0.1998, 0.5016, 0.9522], ["Nd", 0.8561, 0.7905, 0.7536], ["O", 0.2043, 0.7096, 0.4612], ["O", 0.4074, 0.0234, 0.8776], ["O", 0.0053, 0.1894, 0.4847], ["O", 0.8706, 0.1818, 0.9395], ["O", 0.6598, 0.7273, 0.7108], ["O", 0.4712, 0.2895, 0.8719], ["Hf", 0.5705, 0.5801, 0.5843], ["O", 0.7396, 0.5598, 0.9612], ["Hf", 0.4742, 0.0904, 0.66], ["O", 0.2366, 0.0349, 0.9508], ["O", 0.232, 0.3411, 0.6338], ["Hf", 0.7552, 0.0491, 0.8095], ["O", 0.4159, 0.5169, 0.4729], ["O", 0.7126, 0.235, 0.4693], ["O", 0.6624, 0.4422, 0.7958], ["Hf", 0.2707, 0.3439, 0.697], ["O", 0.1567, 0.763, 0.7187], ["O", 0.881, 0.3906, 0.443], ["Nd", 0.3805, 0.8334, 0.6064], ["O", 0.4654, 0.6688, 0.8568], ["O", 0.8801, 0.3839, 0.9821], ["Hf", 0.0896, 0.7266, 0.587], ["Hf", 0.7505, 0.7433, 0.954], ["O", 0.0382, 0.3495, 0.8694], ["O", 0.5335, 0.743, 0.5622], ["Nd", 0.5138, 0.2703, 0.4823], ["Nd", 0.5643, 0.2932, 0.7525], ["O", 0.2361, 0.4235, 0.5389], ["O", 0.7013, 0.48, 0.5513], ["O", 0.2653, 0.658, 0.7912], ["O", 0.151, 0.0904, 0.4354], ["O", 0.6744, 0.9018, 0.7767], ["Nd", 0.592, 0.4921, 0.8603], ["O", 0.3878, 0.8814, 0.9868], ["O", 0.4044, 0.8323, 0.7392], ["O", 0.8002, 0.4732, 0.8741], ["O", 0.9954, 0.8131, 0.6406], ["O", 0.3784, 0.9527, 0.5468], ["Nd", 0.6729, 0.15, 0.9094], ["Nd", 0.3567, 0.6511, 0.7001], ["O", 0.2194, 0.7209, 0.6356], ["O", 0.5028, 0.5868, 0.6433], ["O", 0.5335, 0.8974, 0.6566], ["O", 0.8523, 0.1709, 0.8508], ["O", 0.3116, 0.0321, 0.7914], ["Nd", 0.7108, 0.5347, 0.6814], ["Hf", 0.2496, 0.5713, 0.4997], ["O", 0.1695, 0.5085, 0.6893], ["O", 0.99, 0.9571, 0.4762], ["O", 0.6992, 0.9616, 0.9554]]}, "structure_after_r2scan": {"lattice_angstrom": [[10.88, 0.0, 0.0], [0.0, 10.88, 0.0], [0.0, 0.0, 31.766]], "sites_fractional": [["Si", 0.9988, 0.0814, 0.448], ["Si", 0.2368, 0.2129, 0.4274], ["Si", 0.9957, 0.4778, 0.4306], ["Si", 0.2509, 0.7872, 0.4199], ["Si", 0.4646, 0.9797, 0.422], ["Si", 0.7724, 0.2925, 0.4281], ["Si", 0.499, 0.5505, 0.4308], ["Si", 0.725, 0.7355, 0.4333], ["Si", 0.129, 0.3669, 0.3869], ["Si", 0.3724, 0.1244, 0.3794], ["Si", 0.0973, 0.8951, 0.3851], ["Si", 0.3688, 0.6427, 0.3821], ["Si", 0.6144, 0.3935, 0.3893], ["Si", 0.875, 0.1385, 0.3897], ["Si", 0.624, 0.8738, 0.3871], ["Si", 0.8815, 0.6326, 0.3919], ["Si", 0.0016, 0.249, 0.3427], ["Si", 0.2407, 0.9937, 0.3409], ["Si", 0.001, 0.7505, 0.3431], ["Si", 0.2508, 0.499, 0.3434], ["Si", 0.5043, 0.2567, 0.3431], ["Si", 0.7532, 0.0031, 0.3457], ["Si", 0.5045, 0.7541, 0.3406], ["Si", 0.7533, 0.5073, 0.3454], ["Si", 0.125, 0.125, 0.2997], ["Si", 0.375, 0.375, 0.2997], ["Si", 0.125, 0.625, 0.2997], ["Si", 0.375, 0.875, 0.2997], ["Si", 0.625, 0.125, 0.2997], ["Si", 0.875, 0.375, 0.2997], ["Si", 0.625, 0.625, 0.2997], ["Si", 0.875, 0.875, 0.2997], ["Si", 0.0, 0.0, 0.2569], ["Si", 0.25, 0.25, 0.2569], ["Si", 0.0, 0.5, 0.2569], ["Si", 0.25, 0.75, 0.2569], ["Si", 0.5, 0.0, 0.2569], ["Si", 0.75, 0.25, 0.2569], ["Si", 0.5, 0.5, 0.2569], ["Si", 0.75, 0.75, 0.2569], ["Si", 0.125, 0.375, 0.2141], ["Si", 0.375, 0.125, 0.2141], ["Si", 0.125, 0.875, 0.2141], ["Si", 0.375, 0.625, 0.2141], ["Si", 0.625, 0.375, 0.2141], ["Si", 0.875, 0.125, 0.2141], ["Si", 0.625, 0.875, 0.2141], ["Si", 0.875, 0.625, 0.2141], ["Si", 0.0, 0.25, 0.1712], ["Si", 0.25, 0.0, 0.1712], ["Si", 0.0, 0.75, 0.1712], ["Si", 0.25, 0.5, 0.1712], ["Si", 0.5, 0.25, 0.1712], ["Si", 0.75, 0.0, 0.1712], ["Si", 0.5, 0.75, 0.1712], ["Si", 0.75, 0.5, 0.1712], ["Si", 0.125, 0.125, 0.1284], ["Si", 0.375, 0.375, 0.1284], ["Si", 0.125, 0.625, 0.1284], ["Si", 0.375, 0.875, 0.1284], ["Si", 0.625, 0.125, 0.1284], ["Si", 0.875, 0.375, 0.1284], ["Si", 0.625, 0.625, 0.1284], ["Si", 0.875, 0.875, 0.1284], ["Si", 0.0006, 0.0019, 0.0826], ["Si", 0.2463, 0.2501, 0.0851], ["Si", 0.0105, 0.4905, 0.0868], ["Si", 0.2495, 0.747, 0.0833], ["Si", 0.495, 0.0053, 0.0865], ["Si", 0.7485, 0.2507, 0.0835], ["Si", 0.4984, 0.5041, 0.0837], ["Si", 0.7508, 0.7465, 0.0878], ["Si", 0.1123, 0.356, 0.0397], ["Si", 0.3711, 0.1274, 0.0416], ["Si", 0.1294, 0.8754, 0.0387], ["Si", 0.3675, 0.6183, 0.0371], ["Si", 0.6215, 0.3777, 0.0403], ["Si", 0.8743, 0.1295, 0.038], ["Si", 0.617, 0.8697, 0.0485], ["Si", 0.8827, 0.6185, 0.0486], ["Si", 0.9605, 0.2515, 0.9821], ["Si", 0.2763, 0.9812, 0.9966], ["Si", 0.9756, 0.7618, 0.0029], ["Si", 0.2505, 0.4661, 0.9971], ["Si", 0.474, 0.2712, 0.9985], ["Si", 0.7531, 0.9766, 0.006], ["Si", 0.4815, 0.7728, 0.0014], ["Si", 0.779, 0.4842, 0.0036], ["Nd", 0.6296, 0.2745, 0.5947], ["O", 0.0802, 0.484, 0.4766], ["O", 0.0773, 0.2533, 0.9482], ["O", 0.2303, 0.6773, 0.5501], ["Nd", 0.1947, 0.0183, 0.5156], ["O", 0.6475, 0.0984, 0.6368], ["O", 0.0877, 0.3933, 0.7829], ["O", 0.7754, 0.152, 0.7565], ["O", 0.1878, 0.1589, 0.8646], ["O", 0.1732, 0.8484, 0.8334], ["O", 0.2897, 0.0042, 0.6505], ["Hf", 0.3122, 0.3147, 0.5833], ["O", 0.1011, 0.9901, 0.7474], ["O", 0.2969, 0.8038, 0.9017], ["Nd", 0.9636, 0.5086, 0.9195], ["O", 0.0297, 0.9887, 0.8912], ["Hf", 0.7502, 0.1256, 0.6949], ["O", 0.2871, 0.2479, 0.4746], ["Hf", 0.078, 0.3238, 0.5191], ["O", 0.5586, 0.7426, 0.9575], ["O", 0.9272, 0.6812, 0.5503], ["O", 0.5589, 0.0741, 0.715], ["O", 0.7512, 0.7627, 0.8952], ["Hf", 0.2189, 0.9699, 0.8907], ["O", 0.08, 0.6398, 0.8754], ["Hf", 0.9908, 0.1755, 0.8912], ["O", 0.013, 0.5718, 0.6205], ["O", 0.4611, 0.425, 0.5764], ["O", 0.7578, 0.9315, 0.6973], ["O", 0.0658, 0.8862, 0.5556], ["Nd", 0.8737, 0.4409, 0.8152], ["O", 0.3551, 0.8863, 0.4405], ["Hf", 0.4018, 0.1517, 0.8333], ["O", 0.8205, 0.4074, 0.6327], ["Nd", 0.1321, 0.1731, 0.7819], ["Nd", 0.0002, 0.3076, 0.639], ["O", 0.7745, 0.9229, 0.5589], ["O", 0.5759, 0.1646, 0.5389], ["O", 0.1251, 0.237, 0.7063], ["Hf", 0.5631, 0.8838, 0.7249], ["O", 0.7686, 0.8001, 0.478], ["O", 0.8888, 0.619, 0.7072], ["O", 0.9618, 0.3744, 0.5632], ["Hf", 0.0467, 0.6583, 0.6797], ["O", 0.4311, 0.1967, 0.6087], ["O", 0.6763, 0.3077, 0.6934], ["Nd", 0.731, 0.8611, 0.6304], ["O", 0.3208, 0.2836, 0.7911], ["O", 0.3668, 0.4617, 0.7369], ["O", 0.3612, 0.3652, 0.9798], ["Hf", 0.2255, 0.8698, 0.7718], ["O", 0.2792, 0.4861, 0.8522], ["Hf", 0.2533, 0.6794, 0.8569], ["O", 0.5628, 0.1484, 0.8064], ["O", 0.8795, 0.9247, 0.8058], ["Nd", 0.9436, 0.8029, 0.8608], ["O", 0.3992, 0.2393, 0.6932], ["Nd", 0.5188, 0.8388, 0.8891], ["Nd", 0.5735, 0.9577, 0.526], ["Hf", 0.8557, 0.5257, 0.5838], ["O", 0.1752, 0.199, 0.5564], ["O", 0.6145, 0.6371, 0.4472], ["O", 0.5387, 0.2124, 0.9583], ["O", 0.7318, 0.6406, 0.6195], ["Nd", 0.0908, 0.9791, 0.6771], ["O", 0.6583, 0.9919, 0.8653], ["Nd", 0.253, 0.3376, 0.9058], ["O", 0.5126, 0.0495, 0.4648], ["O", 0.9174, 0.1294, 0.6628], ["O", 0.8781, 0.6491, 0.8094], ["O", 0.8581, 0.8629, 0.9987], ["Hf", 0.2487, 0.4651, 0.7908], ["O", 0.9543, 0.7136, 0.9539], ["Hf", 0.8965, 0.8502, 0.5221], ["O", 0.1841, 0.4991, 0.9521], ["Nd", 0.8187, 0.7748, 0.758], ["O", 0.2041, 0.7115, 0.4617], ["O", 0.3979, 0.0177, 0.8764], ["O", 0.0034, 0.1929, 0.4848], ["O", 0.8693, 0.1874, 0.9415], ["O", 0.6306, 0.7114, 0.7178], ["O", 0.4508, 0.2959, 0.8719], ["Hf", 0.5639, 0.5852, 0.5905], ["O", 0.7457, 0.5679, 0.9622], ["Hf", 0.4564, 0.0891, 0.6601], ["O", 0.2293, 0.026, 0.9508], ["O", 0.2182, 0.3542, 0.6331], ["Hf", 0.7387, 0.0463, 0.8107], ["O", 0.4152, 0.5141, 0.4735], ["O", 0.7135, 0.2341, 0.4696], ["O", 0.6553, 0.431, 0.7926], ["Hf", 0.2573, 0.3513, 0.6955], ["O", 0.1399, 0.7765, 0.7173], ["O", 0.8767, 0.394, 0.4444], ["Nd", 0.3647, 0.8406, 0.6054], ["O", 0.4586, 0.6642, 0.8562], ["O", 0.8856, 0.3903, 0.9823], ["Hf", 0.0851, 0.7239, 0.5882], ["Hf", 0.7494, 0.753, 0.9539], ["O", 0.0236, 0.3545, 0.8731], ["O", 0.5391, 0.7569, 0.572], ["Nd", 0.5147, 0.2625, 0.4808], ["Nd", 0.5465, 0.2838, 0.7511], ["O", 0.2281, 0.4246, 0.5379], ["O", 0.6923, 0.4752, 0.5608], ["O", 0.2522, 0.6577, 0.7891], ["O", 0.1518, 0.0879, 0.4393], ["O", 0.6484, 0.9012, 0.7789], ["Nd", 0.5725, 0.4792, 0.8559], ["O", 0.3872, 0.8819, 0.9867], ["O", 0.3866, 0.8364, 0.7384], ["O", 0.7762, 0.465, 0.8763], ["O", 0.9843, 0.8122, 0.6415], ["O", 0.3697, 0.9573, 0.5464], ["Nd", 0.6792, 0.1433, 0.9128], ["Nd", 0.3474, 0.6519, 0.7023], ["O", 0.2138, 0.7248, 0.6367], ["O", 0.5008, 0.5773, 0.6492], ["O", 0.5169, 0.8929, 0.656], ["O", 0.8444, 0.1658, 0.8515], ["O", 0.298, 0.034, 0.7926], ["Nd", 0.7035, 0.5279, 0.6855], ["Hf", 0.2479, 0.5732, 0.4992], ["O", 0.1682, 0.5234, 0.6944], ["O", 0.9833, 0.9626, 0.4798], ["O", 0.701, 0.967, 0.9571]]}, "definitions": "The barrier for holes is the channel's valence edge less the insulator's, and that for electrons is the insulator's conduction edge less the channel's. By our own rule, the glass's valence edge passes over one filled level for every 20 anions, which in oxides usually puts it 0.2 to 0.7 eV under the highest, and with nitrogen can put it further. Its conduction edge passes over up to as many empty levels that are spread over fewer than ten atoms.", "run_times": ["r²SCAN and HSE06 on the channel's crystal in our DFT code (8 atoms): 26 s on 16 vCPUs (Intel Xeon).", "melt, quench and vibrations of the glass with PET-MAD, 6 runs (99 atoms): 936 to 2,551 s each on 4 vCPUs (AMD EPYC, Intel Xeon).", "r²SCAN relaxation of the glass in our DFT code, 6 runs (99 atoms): 188 to 785 s each on 16 vCPUs (AMD EPYC, Intel Xeon).", "levels of the glass in our DFT code, once with HSE06 and twice with dielectric-dependent PBE0, 6 runs (99 atoms): 411 to 823 s each on 16 vCPUs (AMD EPYC, Intel Xeon).", "melt and quench of the insulator on the channel with PET-MAD, 10 runs (214 atoms): 956 to 1,427 s each on 16 vCPUs (AMD EPYC).", "r²SCAN relaxation of the stack in our DFT code, 10 runs (214 atoms): 167 to 447 s each on 16 vCPUs (AMD EPYC, Intel Xeon)."]}